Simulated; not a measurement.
{"formula": "Ca3Mg2Cu4", "space_group": "C2/m", "property": "plasma frequency and Fermi velocity", "method": {"name": "r²SCAN", "program": "The DFT code and BoltzTraP2 26.3.1", "known_error": "In our tests on 28 metals, its plasma frequencies missed the measured ones by 13% in the median and were mostly too high, most of all in the magnets Fe and FeSn, at 1.7 and 2.6 times the measured."}, "notes": ["BoltzTraP2 interpolated the bands from 2101 irreducible k-points. The sums over the Fermi surface are at 300 K, without spin–orbit coupling. The plasma frequency is Drude's, unscreened. All electrons are taken to have one mean free path λ, which isn't calculated. Correlations that make electrons heavier are left out."], "structure": {"cell": {"a": 10.59, "b": 4.287, "c": 8.778, "beta": 97.54}, "sites": [["Ca", "2a", 0, 0, 0], ["Ca", "4i", 0.3723, 0, 0.6199], ["Mg", "4i", 0.3233, 0, 0.2223], ["Cu", "4i", 0.0776, 0, 0.6196], ["Cu", "4i", 0.2646, 0, 0.9268]], "relaxed_in": "r²SCAN", "starting_structure": "a calculated one from the Alexandria database"}, "values": {"plasma_frequency_eV": 4.78, "rms_fermi_velocity_1e5_m_per_s": 6.12, "resistivity_times_mean_free_path_1e-16_ohm_m2": 14.4, "lowest_plasma_frequency_eV": 3.54, "highest_plasma_frequency_eV": 5.51, "resistivity_times_mean_free_path_along_best_axis_1e-16_ohm_m2": 11.4, "resistivity_times_mean_free_path_along_worst_axis_1e-16_ohm_m2": 23.5}, "ground_state": {"method": "r²SCAN", "program": "dft", "energy_above_hull_meV_per_atom": 39, "magnetic_order": "none"}, "notes_on_the_results": {"notes": ["The plasma frequency is 5.51 eV along b, 5.06 at 14° from the normal to the ab plane and 3.54 at 14° from a, with a root mean square of 4.78. On their own k-mesh, these sums have 0.51 states per eV and atom at the Fermi level.", "The resistivity times λ is 11.4 × 10⁻¹⁶ Ω m² along b, 12.9 at 14° from the normal to the ab plane and 23.5 at 14° from a, with a harmonic mean of 14.4."]}, "run_times": {"this_property": ["r²SCAN single point with band energies, 8 runs (9 atoms, 240 k-points): from 12 s (bands at 124 k-points) to 31 s (bands at 1,050 k-points) on 16 vCPUs (AMD EPYC), summing to 2.8 min.", "BoltzTraP2, band interpolation and Boltzmann transport, 4 runs (9 atoms, 6 bands): from 7 s (296 irreducible k-points) to 26 s (2,101 irreducible k-points) on 4 vCPUs (AMD EPYC), summing to 48 s.", "Together these used 49 vCPU-minutes."]}}